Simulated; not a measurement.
{"series": "HfO2 with 2n Y on cation sites, n Ce on cation sites and n anion vacancies, in a cell of 32 formula units, stress-free", "what_changes": "the number n", "about": "These values are gathered from the members' own records, and the series may have further members that aren't given here. A pair of members is compared in the methods that have both. The methods disagree on it if two put it in opposite orders, each by more than any stated margin, and it's otherwise too close to tell if one is within that margin. Signs are counted likewise. A percentage is null where the mean size is within the margin. Agreement between methods doesn't show that they're right.", "quantities": [{"quantity": "the monoclinic (P2₁/c) phase's energy over the polar phase's, in meV per formula unit", "methods_and_checks": ["DFT, from structures that the learned potential PET-MAD proposed. Each semilocal functional has its own relaxations, and any other method is a single point on those of r²SCAN+rVV10. The nearest checks against measurements follow, for r²SCAN+rVV10. The tetragonal phase's energy over the monoclinic's at 0 K, against the heats of that change in hot HfO2 and ZrO2: 28% too high on 2 values (mark 30%); the change is 98% off. This missed our marks. Whether the dopants with which one lab found a high remanent polarisation (Y, La, Sr, Ba, Nd, Sm and Er) favour polar over monoclinic HfO2, at 6.25%, more than those with a low one (Al, Ga, In, Mg, Co and Ni): 42 of 42 pairs go the right way. This met our marks. The order within either group wasn't tested. Which way HfO2's phases move with more Y, Sr, Ba, Mg or Ce, against experiment: 5 of 6 go the right way. This met our marks. The wrong one is Mg's."], "members": [{"member": "n = 0 (Hf32O64)", "r²SCAN+rVV10": -44.2, "r²SCAN": -61.7, "PBEsol": -60.8, "LDA": -49.6, "HSE06": -69.3, "RPA@r²SCAN": -45.1}, {"member": "n = 1 (Hf29Y2CeO63)", "r²SCAN+rVV10": -24.0, "r²SCAN": -39.9, "PBEsol": -38.7, "LDA": -27.2, "HSE06": -48.3}, {"member": "n = 2 (Hf26Y4Ce2O62)", "note": "Its own record lists a doubt. The cell that is listed as the polar phase is strongly distorted, and lies 40% of the way to the tetragonal phase.", "r²SCAN": -10.8, "PBEsol": -8.5, "LDA": 10.9, "HSE06": -23.1}]}, {"quantity": "the tetragonal (P4₂/nmc) phase's energy over the polar phase's, in meV per formula unit", "methods_and_checks": ["DFT, from structures that the learned potential PET-MAD proposed. Each semilocal functional has its own relaxations, and any other method is a single point on those of r²SCAN+rVV10. The nearest checks against measurements follow, for r²SCAN+rVV10. The tetragonal phase's energy over the monoclinic's at 0 K, against the heats of that change in hot HfO2 and ZrO2: 28% too high on 2 values (mark 30%); the change is 98% off. This missed our marks. Whether the dopants with which one lab found a high remanent polarisation (Y, La, Sr, Ba, Nd, Sm and Er) favour polar over monoclinic HfO2, at 6.25%, more than those with a low one (Al, Ga, In, Mg, Co and Ni): 42 of 42 pairs go the right way. This met our marks. The order within either group wasn't tested. Which way HfO2's phases move with more Y, Sr, Ba, Mg or Ce, against experiment: 5 of 6 go the right way. This met our marks. The wrong one is Mg's."], "members": [{"member": "n = 0 (Hf32O64)", "r²SCAN+rVV10": 81.3, "r²SCAN": 82.7, "PBEsol": 75.3, "LDA": 68.3, "HSE06": 77.2, "RPA@r²SCAN": 74.4}, {"member": "n = 1 (Hf29Y2CeO63)", "note": "Its own record lists a doubt. Of the Hf and Zr that could have eight bonds in the tetragonal cell, fewer keep them in r²SCAN (39%) than in r²SCAN+rVV10 (79%). So that cell has distorted there, and part of the difference between the functionals is one of structure.", "r²SCAN+rVV10": 35.2, "PBEsol": 30.2, "LDA": 20.9, "HSE06": 31.9}, {"member": "n = 2 (Hf26Y4Ce2O62)", "note": "Its own record lists a doubt. The cell that is listed as the polar phase is strongly distorted, and lies 40% of the way to the tetragonal phase. The cell that is listed as tetragonal is so only on average. It has distorted with the cell's own period, and only 67% of the Hf and Zr that could have eight bonds keep them. An undistorted tetragonal phase would lie higher.", "r²SCAN": 0.0, "PBEsol": 0.4, "LDA": -7.4, "HSE06": 3.6}]}, {"quantity": "the polar phase's gap, in eV", "methods_and_checks": ["DFT, from structures that the learned potential PET-MAD proposed. Each semilocal functional has its own relaxations, and any other method is a single point on those of r²SCAN+rVV10. The gap counts a defect's level. The nearest checks against measurements follow. The HSE06 gap, against a film of Hf0.5Zr0.5O2: 6% too high on 1 value (mark 10%). This met our marks."], "members": [{"member": "n = 0 (Hf32O64)", "r²SCAN+rVV10": 4.98, "r²SCAN": 4.98, "PBEsol": 4.38, "LDA": 4.37, "HSE06": 6.14, "G₀W₀@r²SCAN": 6.47}, {"member": "n = 1 (Hf29Y2CeO63)", "r²SCAN+rVV10": 2.01, "r²SCAN": 1.98, "PBEsol": 1.77, "LDA": 1.8, "HSE06": 3.54}, {"member": "n = 2 (Hf26Y4Ce2O62)", "note": "Its own record lists a doubt. The cell that is listed as the polar phase is strongly distorted, and lies 40% of the way to the tetragonal phase.", "r²SCAN+rVV10": 2.06, "r²SCAN": 2.03, "PBEsol": 1.8, "LDA": 1.83, "HSE06": 3.51}], "agreement": {"margin": 0.03, "all methods": {"on_each_member's_sign": {"agree": 3, "disagree": 0}, "on_each_pair's_order": {"agree": 2, "disagree": 0, "too_close_to_tell": 1}}, "r²SCAN against r²SCAN+rVV10": {"on_each_member's_sign": {"agree": 3, "disagree": 0}, "on_each_pair's_order": {"agree": 3, "disagree": 0}, "mean_difference": -0.02, "mean_absolute_difference_as_percent_of_the_mean_size": 0.7, "mean_absolute_difference_in_changes_between_members_as_percent_of_their_mean_size": 1.0}, "PBEsol against r²SCAN+rVV10": {"on_each_member's_sign": {"agree": 3, "disagree": 0}, "on_each_pair's_order": {"agree": 2, "disagree": 0, "too_close_to_tell": 1}, "mean_difference": -0.367, "mean_absolute_difference_as_percent_of_the_mean_size": 12.2, "mean_absolute_difference_in_changes_between_members_as_percent_of_their_mean_size": 12.1}, "LDA against r²SCAN+rVV10": {"on_each_member's_sign": {"agree": 3, "disagree": 0}, "on_each_pair's_order": {"agree": 2, "disagree": 0, "too_close_to_tell": 1}, "mean_difference": -0.35, "mean_absolute_difference_as_percent_of_the_mean_size": 11.6, "mean_absolute_difference_in_changes_between_members_as_percent_of_their_mean_size": 13.5}, "HSE06 against r²SCAN+rVV10": {"on_each_member's_sign": {"agree": 3, "disagree": 0}, "on_each_pair's_order": {"agree": 2, "disagree": 0, "too_close_to_tell": 1}, "mean_difference": 1.38, "mean_absolute_difference_as_percent_of_the_mean_size": 45.7, "mean_absolute_difference_in_changes_between_members_as_percent_of_their_mean_size": 12.5}}}, {"quantity": "the barrier to uniform reversal by the tetragonal structure, in meV per formula unit", "methods_and_checks": ["DFT, from structures that the learned potential PET-MAD proposed. Each semilocal functional has its own relaxations, and any other method is a single point on those of r²SCAN+rVV10. A barrier is its top over the starting state, so it leaves out the larger climb from any lower structure on the way. Barriers have no measured values. The nearest checks against measurements follow, for r²SCAN+rVV10. The steepest slope of a uniform reversal's energy against its polarisation, on the route where it's least, against the coercive fields along c of (111) HfO2 films with Ce, Y or Zr: 7.7 times as large on 5 values (mark 50%). This missed our marks. Films switch by nuclei and moving walls."], "members": [{"member": "n = 0 (Hf32O64)", "r²SCAN+rVV10": 85.6, "r²SCAN": 84.6, "PBEsol": 79.8, "LDA": 78.9, "HSE06": 80.2, "RPA@r²SCAN": 83.9}, {"member": "n = 1 (Hf29Y2CeO63)", "r²SCAN+rVV10": 66.3, "r²SCAN": 66.6, "PBEsol": 60.2, "LDA": 57.1, "HSE06": 59.6}, {"member": "n = 2 (Hf26Y4Ce2O62)", "note": "No value, as the reversed state distorted past our own limits for counting it as that phase, or changed its variant."}], "agreement": {"margin": 2.0, "all methods": {"on_each_member's_sign": {"agree": 2, "disagree": 0}, "on_each_pair's_order": {"agree": 1, "disagree": 0}}, "r²SCAN against r²SCAN+rVV10": {"on_each_member's_sign": {"agree": 2, "disagree": 0}, "on_each_pair's_order": {"agree": 1, "disagree": 0}, "mean_difference": -0.35, "mean_absolute_difference_as_percent_of_the_mean_size": 0.9, "mean_absolute_difference_in_changes_between_members_as_percent_of_their_mean_size": 6.7}, "PBEsol against r²SCAN+rVV10": {"on_each_member's_sign": {"agree": 2, "disagree": 0}, "on_each_pair's_order": {"agree": 1, "disagree": 0}, "mean_difference": -5.95, "mean_absolute_difference_as_percent_of_the_mean_size": 7.8, "mean_absolute_difference_in_changes_between_members_as_percent_of_their_mean_size": 1.6}, "LDA against r²SCAN+rVV10": {"on_each_member's_sign": {"agree": 2, "disagree": 0}, "on_each_pair's_order": {"agree": 1, "disagree": 0}, "mean_difference": -7.95, "mean_absolute_difference_as_percent_of_the_mean_size": 10.5, "mean_absolute_difference_in_changes_between_members_as_percent_of_their_mean_size": 13.0}, "HSE06 against r²SCAN+rVV10": {"on_each_member's_sign": {"agree": 2, "disagree": 0}, "on_each_pair's_order": {"agree": 1, "disagree": 0}, "mean_difference": -6.05, "mean_absolute_difference_as_percent_of_the_mean_size": 8.0, "mean_absolute_difference_in_changes_between_members_as_percent_of_their_mean_size": 6.7}}}, {"quantity": "the barrier to uniform reversal across the cation planes, in meV per formula unit", "methods_and_checks": ["DFT, from structures that the learned potential PET-MAD proposed. Each semilocal functional has its own relaxations, and any other method is a single point on those of r²SCAN+rVV10. A barrier is its top over the starting state, so it leaves out the larger climb from any lower structure on the way. Barriers have no measured values. The nearest checks against measurements follow, for r²SCAN+rVV10. The steepest slope of a uniform reversal's energy against its polarisation, on the route where it's least, against the coercive fields along c of (111) HfO2 films with Ce, Y or Zr: 7.7 times as large on 5 values (mark 50%). This missed our marks. Films switch by nuclei and moving walls."], "members": [{"member": "n = 0 (Hf32O64)", "r²SCAN+rVV10": 167.7, "r²SCAN": 182.0, "PBEsol": 170.5, "LDA": 166.2, "HSE06": 200.1, "RPA@r²SCAN": 180.2}, {"member": "n = 1 (Hf29Y2CeO63)", "r²SCAN+rVV10": 161.0, "r²SCAN": 171.0, "PBEsol": 162.0, "LDA": 161.5, "HSE06": 187.4}, {"member": "n = 2 (Hf26Y4Ce2O62)", "note": "Its own record lists a doubt. The cell that is listed as the polar phase is strongly distorted, and lies 40% of the way to the tetragonal phase. In LDA, the reversed state of the route across the cation planes distorted past our own limits for counting it as that phase, or changed its variant.", "r²SCAN": 219.0, "PBEsol": 205.4, "HSE06": 226.8}]}, {"quantity": "the barrier on the lowest free path found, in meV per formula unit", "methods_and_checks": ["DFT, from structures that the learned potential PET-MAD proposed. Each semilocal functional has its own relaxations, and any other method is a single point on those of r²SCAN+rVV10. A barrier is its top over the starting state, so it leaves out the larger climb from any lower structure on the way. On a free path the rows of atoms needn't reverse in step, so its barrier depends on the cell's size. The main method is r²SCAN+rVV10. The other methods have only the saddle that is highest in the main one. Barriers have no measured values. The nearest checks against measurements follow, for r²SCAN+rVV10. The steepest slope of a uniform reversal's energy against its polarisation, on the route where it's least, against the coercive fields along c of (111) HfO2 films with Ce, Y or Zr: 7.7 times as large on 5 values (mark 50%). This missed our marks. Films switch by nuclei and moving walls."], "members": [{"member": "n = 0 (Hf32O64)", "r²SCAN+rVV10": 60.9, "r²SCAN": 65.4, "PBEsol": 60.0, "LDA": 59.7}, {"member": "n = 1 (Hf29Y2CeO63)", "note": "Its own record lists a doubt. r²SCAN+rVV10 found no saddle near the free path's top, which was only relaxed across PET-MAD's path, and wasn't relaxed in other functionals. The free path's top lies at 1.49 eV a cell in PET-MAD and 1.61 in r²SCAN+rVV10, where an atom has moved 0.66 Å from the path. So the search is a poor guide here, and it wasn't tested that this saddle still joins the two states.", "HSE06": 46.2}, {"member": "n = 2 (Hf26Y4Ce2O62)", "note": "Not every route had a reversed state to search towards. Its own record lists a doubt. The cell that is listed as the polar phase is strongly distorted, and lies 40% of the way to the tetragonal phase.", "r²SCAN": 69.0, "PBEsol": 65.2, "LDA": 71.2, "HSE06": 71.2}]}, {"quantity": "the polarisation that reverses by the tetragonal structure, in μC/cm²", "methods_and_checks": ["DFT, from structures that the learned potential PET-MAD proposed. Each semilocal functional has its own relaxations, and any other method is a single point on those of r²SCAN+rVV10. The nearest checks against measurements follow, for r²SCAN+rVV10. The polarisation by the tetragonal route, against spontaneous ones inferred from Y-doped HfO2 films: 12% off on 3 values (mark 20%). This met our marks. That polarisation, against √3 times the remanent one of (111) HfO2 films with Ce, Y or Zr: 2.1 times as large on 5 values (mark 20%); the changes are 46% off; 2 of 2 go the right way. This missed our marks. A remanent value counts only the part of a film that is polar and switches."], "members": [{"member": "n = 0 (Hf32O64)", "r²SCAN+rVV10": 53.9, "r²SCAN": 52.2, "PBEsol": 54.4, "LDA": 56.9}, {"member": "n = 1 (Hf29Y2CeO63)", "r²SCAN+rVV10": 47.5, "r²SCAN": 45.7, "PBEsol": 47.7, "LDA": 49.7}, {"member": "n = 2 (Hf26Y4Ce2O62)", "note": "No value, as the reversed state distorted past our own limits for counting it as that phase, or changed its variant."}], "agreement": {"margin": 0.3, "all methods": {"on_each_member's_sign": {"agree": 2, "disagree": 0}, "on_each_pair's_order": {"agree": 1, "disagree": 0}}, "r²SCAN against r²SCAN+rVV10": {"on_each_member's_sign": {"agree": 2, "disagree": 0}, "on_each_pair's_order": {"agree": 1, "disagree": 0}, "mean_difference": -1.75, "mean_absolute_difference_as_percent_of_the_mean_size": 3.5, "mean_absolute_difference_in_changes_between_members_as_percent_of_their_mean_size": 1.6}, "PBEsol against r²SCAN+rVV10": {"on_each_member's_sign": {"agree": 2, "disagree": 0}, "on_each_pair's_order": {"agree": 1, "disagree": 0}, "mean_difference": 0.35, "mean_absolute_difference_as_percent_of_the_mean_size": 0.7, "mean_absolute_difference_in_changes_between_members_as_percent_of_their_mean_size": 4.7}, "LDA against r²SCAN+rVV10": {"on_each_member's_sign": {"agree": 2, "disagree": 0}, "on_each_pair's_order": {"agree": 1, "disagree": 0}, "mean_difference": 2.6, "mean_absolute_difference_as_percent_of_the_mean_size": 5.1, "mean_absolute_difference_in_changes_between_members_as_percent_of_their_mean_size": 12.5}}}, {"quantity": "the polarisation that reverses across the cation planes, in μC/cm²", "methods_and_checks": ["DFT, from structures that the learned potential PET-MAD proposed. Each semilocal functional has its own relaxations, and any other method is a single point on those of r²SCAN+rVV10. The nearest checks against measurements follow, for r²SCAN+rVV10. The polarisation by the tetragonal route, against spontaneous ones inferred from Y-doped HfO2 films: 12% off on 3 values (mark 20%). This met our marks. That polarisation, against √3 times the remanent one of (111) HfO2 films with Ce, Y or Zr: 2.1 times as large on 5 values (mark 20%); the changes are 46% off; 2 of 2 go the right way. This missed our marks. A remanent value counts only the part of a film that is polar and switches."], "members": [{"member": "n = 0 (Hf32O64)", "r²SCAN+rVV10": 68.2, "r²SCAN": 69.3, "PBEsol": 67.7, "LDA": 67.4}, {"member": "n = 1 (Hf29Y2CeO63)", "r²SCAN+rVV10": 68.6, "r²SCAN": 69.7, "PBEsol": 68.6, "LDA": 68.5}, {"member": "n = 2 (Hf26Y4Ce2O62)", "note": "Its own record lists a doubt. The cell that is listed as the polar phase is strongly distorted, and lies 40% of the way to the tetragonal phase. In LDA, the reversed state of the route across the cation planes distorted past our own limits for counting it as that phase, or changed its variant.", "PBEsol": 81.6}]}]}